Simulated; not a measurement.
{"formula": "HfPt6Al", "space_group": "P4/mmm", "property": "electric field gradients and quadrupole couplings", "method": {"name": "r²SCAN", "program": "dft", "known_error": "These runs use's own PAW data, which differ from the ground state's."}, "notes": ["The gradients are for atoms at rest. Vzz is the tensor's principal value of largest size. A coupling is the size of eQVzz/h, for the isotope's tabulated quadrupole moment Q (Stone, IAEA, INDC(NDS)-0833, 2021). A site's number counts its element's sites in the structure's order.", "Spin–orbit coupling is left out, which can move the gradients at and beside Hf and Pt. In our tests it moved some heavy elements' by next to nothing, and Bi's in Bi₂Se₃ by over half."], "caution": "Some of these results are doubtful; see the notes after them.", "structure": {"cell": {"a": 3.961, "c": 7.856}, "sites": [["Hf", "1a", 0, 0, 0], ["Pt", "1c", 0.5, 0.5, 0], ["Pt", "1d", 0.5, 0.5, 0.5], ["Pt", "4i", 0, 0.5, 0.2552], ["Al", "1b", 0, 0, 0.5]], "relaxed_in": "r²SCAN", "starting_structure": "a calculated one from the Alexandria database"}, "values": {"sites": {"Hf": {"Vzz_1e21_V_per_m2": 0.58, "asymmetry": 0.0, "isotope": "177Hf", "quadrupole_coupling_size_MHz": 47.0, "highest_NQR_line_MHz": 10.1}, "Pt1": {"Vzz_1e21_V_per_m2": -8.64, "asymmetry": 0.0, "Vzz_axis": "along c"}, "Pt2": {"Vzz_1e21_V_per_m2": -9.84, "asymmetry": 0.0, "Vzz_axis": "along c"}, "Pt3": {"Vzz_1e21_V_per_m2": -9.82, "asymmetry": 0.01, "Vzz_axis": "at right angles to c"}, "Al": {"Vzz_1e21_V_per_m2": -0.06, "asymmetry": 0.0, "isotope": "27Al", "quadrupole_coupling_size_MHz": 0.199, "highest_NQR_line_MHz": 0.06}}}, "ground_state": {"method": "r²SCAN", "program": "dft", "energy_above_hull_meV_per_atom": 0, "magnetic_order": "none"}, "notes_on_the_results": {"notes": ["By Löwdin's projections in the DFT code, Pt1's d orbitals hold 8.95 electrons, and dxy + dx²−y² − (dxz + dyz)/2 − dz² is 0.00, with z along the axis of Vzz; Pt2's d orbitals hold 8.99 electrons, and dxy + dx²−y² − (dxz + dyz)/2 − dz² is +0.05, with z along the axis of Vzz; Pt3's d orbitals hold 8.98 electrons, and dxy + dx²−y² − (dxz + dyz)/2 − dz² is +0.03, with z along the axis of Vzz. These counts move charge from anions to cations, so they compare only between sites with like neighbours, and to about 0.03 electron. A positive imbalance makes Vzz more positive, but uneven p orbitals, which aren't counted, often outweigh it.", "The gradient at Pt1, Pt2 and Pt3 is what is left of large parts that cancel.", "At Hf and Al, a coarser mesh of k-points may change the gradient by up to a quarter, or by 0.04 × 10²¹ V/m² where it is small.", "We haven't compared a gradient at Pt1, Pt2 and Pt3 with measurement, so the known error doesn't cover it."]}, "run_times": {"this_property": ["r²SCAN single point with electric field gradients (8 atoms, 3,150 k-points): 76 s on 4 vCPUs (Intel Xeon).", "r²SCAN single point with electric field gradients on a coarser k-mesh as a check (8 atoms, 1,536 k-points): 68 s on 4 vCPUs (Intel Xeon).", "r²SCAN single point (8 atoms, 810 k-points): 25 s on 4 vCPUs (AMD EPYC).", "Together these used 11 vCPU-minutes."]}}